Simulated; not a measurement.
{"formula": "FeSn2", "space_group": "C2/m", "property": "Mössbauer parameters", "of": {"nucleus": "119Sn"}, "method": {"name": "r²SCAN", "program": "dft", "known_error": "In our tests its isomer shifts missed 27 measured ones by 0.12 mm/s on average, and its splittings were typically a quarter off, and too large for tin(II)."}, "notes": ["The parameters are for atoms at rest. Velocities are for the γ ray of 23.87 keV. The splitting has the sign of eQVzz, for the excited level's tabulated quadrupole moment Q of −132 mb (Stone, IAEA, INDC(NDS)-0833, 2021). A site's number counts its element's sites in the structure's order.", "The hyperfine field rests on the calculated magnetic order, leaves out its orbital and dipolar parts, and isn't given as a value. At Sb in Pd₂MnSb it was 15% too large (Phys. Rev. C 13, OSTI 7362589).", "The isomer shift is against CaSnO₃ or SnO₂, from the density at the nucleus by a straight line that is fitted to the measured shifts of 27 sites. How well it ranks similar crystals hasn't been tested.", "Spin–orbit coupling is left out, which can move the gradients at and beside Sn. In our tests it moved some heavy elements' by next to nothing, and Bi's in Bi₂Se₃ by over half.", "The gradients are those of the magnetic state, whose order, uneven filling of the orbitals or slight distortion can give a site a gradient or an asymmetry that the structure's symmetry forbids.", "The remaining notes are on the crystal's structure and ground state.", "r²SCAN puts the magnetic metals Cr, Fe and Co too low in energy beside many of their compounds, so one that has been made can seem unstable, most of all where that element is among its competing phases. r²SCAN puts grey tin, the reference for Sn, about 0.1 eV per atom too far below white tin, the metal (against the real difference in Mehl et al., arXiv:2010.07168). So a metal's formation energy can be about 0.1 eV too high for each Sn atom, as our fit to measured intermetallics also finds, with a wide scatter. That changes its energy above the hull only where elemental Sn is a competing phase.", "r²SCAN can give a metal moments that are too large, or that the real one lacks, and can choose the wrong order."], "caution": "The crystal's structure or ground state is in some doubt; see the notes after the results.", "structure": {"cell": {"a": 12.74, "b": 4.055, "c": 5.127, "beta": 104.76}, "sites": [["Fe", "4i", 0.2184, 0, 0.3733], ["Sn", "4i", 0.1643, 0, 0.8366], ["Sn", "4i", 0.4308, 0, 0.7009]], "relaxed_in": "r²SCAN", "starting_structure": "a calculated one from the Alexandria database"}, "values": {"sites": {"Sn1": {"isomer_shift_mm_per_s": 2.29, "quadrupole_splitting_mm_per_s": 1.74, "Vzz_1e21_V_per_m2": -20.2, "asymmetry": 0.47, "Vzz_axis": "towards a neighbouring Fe", "contact_hyperfine_field_T": null}, "Sn2": {"isomer_shift_mm_per_s": 2.36, "quadrupole_splitting_mm_per_s": -1.28, "Vzz_1e21_V_per_m2": 14.1, "asymmetry": 0.76, "Vzz_axis": "along c", "contact_hyperfine_field_T": null}}, "mean_isomer_shift_mm_per_s": 2.32}, "ground_state": {"method": "r²SCAN", "program": "dft", "energy_above_hull_meV_per_atom": 196, "magnetic_order": "ferromagnetic", "kind_of_order_is_decided_in_this_method": false}, "notes_on_the_results": {"notes": ["At Sn1 the calculation gives a contact hyperfine field of +27.3 T, counted as positive along the crystal's net spin moment.", "At Sn2 the calculation gives a contact hyperfine field of +14.1 T, counted as positive along the crystal's net spin moment.", "By Löwdin's projections, Sn1's valence shell holds 1.58 s and 2.63 p electrons, of which the p orbital along the axis of Vzz holds 1.02 electrons, and the two across it 0.80 each on average; Sn2's valence shell holds 1.59 s and 2.59 p electrons, of which the p orbital along the axis of Vzz holds 0.74 electrons, and the two across it 0.92 each on average. These counts move charge from anions to cations, so they compare only between sites with like neighbours, and to about 0.03 electron. In our tests such counts followed large changes of a gradient, but not always those of about 10%. In a few test crystals an s electron was worth about +3.6 mm/s of shift, and a p electron −0.4.", "The remaining notes are on the crystal's structure and ground state.", "Another structure of this formula, a measured one (COD 8102963) in space group I4/mcm, lies 71 meV per atom below the crystal.", "The magnetic order is undecided, since the lowest states are too close to rank with confidence."]}, "run_times": {"this_property": ["r²SCAN single point with electric field gradients, 2 runs (6 atoms, spin-polarised): 75 s (1,600 k-points) and 2.8 min (3,600 k-points) on 16 vCPUs (AMD EPYC).", "r²SCAN single point (6 atoms, 768 k-points, spin-polarised): 60 s on 16 vCPUs (AMD EPYC).", "Together these used 81 vCPU-minutes."]}}